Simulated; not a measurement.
{"material": "amorphous Hf₀.₆B₀.₄O₁.₈ on InGaAs₂", "family": "amorphous insulators on silicon, germanium and other cubic channels", "design": {"channel": "InGaAs2", "host": "Hf", "guest": "B", "share": 0.4, "nitrogen": 0}, "what": "one periodic stack of amorphous Hf₀.₆B₀.₄O₁.₈ and InGaAs₂(001), with two interfaces", "formula": "Ga24Hf33In24As40B22O111", "method": "A stack is periodic, with two abrupt interfaces on InGaAs₂(001), and has no native oxide, interlayer, hydrogen or fixed charge. Both of the channel's faces end in Ga and In. The insulator has just enough extra anions to take the electrons of the faces' cut bonds. The channel is an unstrained, ordered cell of eight atoms, and not a random alloy. The insulator was melted and quenched between the faces by the learned potential PET-MAD, with every mass set to 25 u, under restraints that keep the channel whole, its back bonds free of anions, the anions apart and the film unpolarised. Then r²SCAN relaxed it for up to about eight steps at one k-point, with the channel's inner planes held, and lined up the two sides by the potentials at their atoms. The insulator's edges are medians over 6 cells of the glass alone, which PET-MAD quenched and r²SCAN relaxed. They are from PBE0 with 1/ε∞ of exact exchange, in one snapshot of PET-MAD's zero-point and 300 K vibrations. The channel's edges are HSE06's at r²SCAN's lattice, with the valence edge raised as spin–orbit coupling raises r²SCAN's. The code is our DFT code, but for the channel's lattice and spin–orbit shift and the glass's ε∞, which are VASP's.", "check_against_measurements": {"summary": "This method failed its check, against internal photoemission from one group on 12 channels and photoemission from seven groups on silicon. Between channels, a change in the insulator's conduction edge over the channel's valence edge was 0.68 eV off (root mean square), where 0.5 was allowed and predicting no change gives 0.70. A change of insulator was 0.69 eV off for electrons, against 0.64, and 0.87 for holes, against 0.92. Without silica, both were about twice as far off as predicting no change. Against internal photoemission, the conduction edges of insulators other than silica lay 0.5 eV too low on silicon, on average, and 0.5 eV too high on germanium. Barriers for holes were 0.7 eV too high on average, and Al₂O₃'s and HfO₂'s on silicon 0.9 to 2.3 eV too high. Nine of the alloy channels weren't compared, SiGe among them. The channel's gap, which the barrier for electrons subtracts, is unchecked, as are the density, the permittivity and the bonds.", "properties": {}}, "caveats": ["The potential feels no long-range field, and it sets where the ions near the interface end up, and so the interface's dipole. Melting eight pairs again in r²SCAN moved their mean barriers by up to 0.7 eV, and the standard errors leave that out.", "A stack has a gap if r²SCAN gives it over 0.3 eV at its one k-point. The others are averaged in, and the mean is unsound if they are the majority.", "By our own rule, a cell is partly crystallised if its cations' strongest Bragg peak is over half a perfect crystal's. Glassy ones have 0.15 to 0.4 of it, and some lie between.", "The hybrid's gaps of these glasses can miss those of real films by about 2 eV either way. Silica's is 9.9 eV against a measured 8.9 (Afanas'ev and Stesmans, 2000)."], "against_photoemission": "This very pair wasn't compared. In the check's HfO₂ on InGaAs₂, the insulator's conduction edge over the channel's valence edge is within 0.1 eV of one group's measured value, and the barrier for holes is 0.55 eV above what follows from that group's gap of the insulator. This design may miss by another amount.", "this_stack": {"electron_barrier_ev": 3.849, "hole_barrier_ev": 2.642, "r2scan_gap_at_one_k_point_ev": 1.555}, "mean_of_all_stacks": {"electron_barrier_ev": 3.467, "hole_barrier_ev": 3.024, "percent_with_a_gap": 100.0}, "partly_crystallised": false, "strongest_bragg_peak_of_the_cations": 0.208, "mean_atom_of_the_channel_faces": {"bonds_to_insulator_anions": 2.312, "bonds_to_insulator_cations": 0.062, "bonds_along_the_face": 0.0, "share_with_under_four_bonds": 0.062}, "largest_force_left_ev_angstrom": 0.066, "quench_ps": 14.1, "structure_from_learned_potential": {"lattice_angstrom": [[11.782, 0.0, 0.0], [0.0, 11.782, 0.0], [0.0, 0.0, 32.618]], "sites_fractional": [["Ga", 0.0247, 0.0512, 0.4558], ["In", 0.2791, 0.2611, 0.4546], ["Ga", 0.9845, 0.5045, 0.4459], ["In", 0.2706, 0.7651, 0.4415], ["Ga", 0.4951, 0.9935, 0.4373], ["In", 0.7117, 0.1995, 0.4496], ["Ga", 0.5406, 0.4793, 0.4598], ["In", 0.7479, 0.7392, 0.4527], ["As", 0.1176, 0.3726, 0.4108], ["As", 0.3818, 0.1326, 0.4008], ["As", 0.1055, 0.8833, 0.4109], ["As", 0.3992, 0.6138, 0.4089], ["As", 0.6243, 0.3645, 0.4053], ["As", 0.8878, 0.128, 0.4068], ["As", 0.6249, 0.8685, 0.4033], ["As", 0.8848, 0.6369, 0.4019], ["Ga", 0.0041, 0.255, 0.3618], ["In", 0.2433, 0.997, 0.3614], ["Ga", 0.0033, 0.7583, 0.3604], ["In", 0.2509, 0.5019, 0.3637], ["Ga", 0.5008, 0.2539, 0.3589], ["In", 0.755, 0.0003, 0.3601], ["Ga", 0.4979, 0.7451, 0.3612], ["In", 0.7527, 0.5013, 0.3608], ["As", 0.1151, 0.125, 0.316], ["As", 0.385, 0.375, 0.316], ["As", 0.1151, 0.625, 0.316], ["As", 0.385, 0.875, 0.316], ["As", 0.6151, 0.125, 0.316], ["As", 0.885, 0.375, 0.316], ["As", 0.6151, 0.625, 0.316], ["As", 0.885, 0.875, 0.316], ["Ga", 0.0, 0.0, 0.2709], ["In", 0.25, 0.25, 0.2709], ["Ga", 0.0, 0.5, 0.2709], ["In", 0.25, 0.75, 0.2709], ["Ga", 0.5, 0.0, 0.2709], ["In", 0.75, 0.25, 0.2709], ["Ga", 0.5, 0.5, 0.2709], ["In", 0.75, 0.75, 0.2709], ["As", 0.1151, 0.375, 0.2258], ["As", 0.385, 0.125, 0.2258], ["As", 0.1151, 0.875, 0.2258], ["As", 0.385, 0.625, 0.2258], ["As", 0.6151, 0.375, 0.2258], ["As", 0.885, 0.125, 0.2258], ["As", 0.6151, 0.875, 0.2258], ["As", 0.885, 0.625, 0.2258], ["Ga", 0.0, 0.25, 0.1806], ["In", 0.25, 0.0, 0.1806], ["Ga", 0.0, 0.75, 0.1806], ["In", 0.25, 0.5, 0.1806], ["Ga", 0.5, 0.25, 0.1806], ["In", 0.75, 0.0, 0.1806], ["Ga", 0.5, 0.75, 0.1806], ["In", 0.75, 0.5, 0.1806], ["As", 0.1151, 0.125, 0.1355], ["As", 0.385, 0.375, 0.1355], ["As", 0.1151, 0.625, 0.1355], ["As", 0.385, 0.875, 0.1355], ["As", 0.6151, 0.125, 0.1355], ["As", 0.885, 0.375, 0.1355], ["As", 0.6151, 0.625, 0.1355], ["As", 0.885, 0.875, 0.1355], ["Ga", 0.0014, 0.9991, 0.0893], ["In", 0.2531, 0.2485, 0.0913], ["Ga", 0.9974, 0.5024, 0.0922], ["In", 0.2519, 0.749, 0.0909], ["Ga", 0.5001, 0.0039, 0.0913], ["In", 0.7567, 0.2426, 0.0902], ["Ga", 0.4987, 0.5039, 0.0897], ["In", 0.7481, 0.7498, 0.0902], ["As", 0.1194, 0.3829, 0.0493], ["As", 0.3772, 0.1158, 0.0449], ["As", 0.1273, 0.8793, 0.0456], ["As", 0.3809, 0.6297, 0.0414], ["As", 0.6259, 0.3805, 0.0477], ["As", 0.8921, 0.1248, 0.0434], ["As", 0.615, 0.8819, 0.0457], ["As", 0.8786, 0.6176, 0.0467], ["Ga", 0.0209, 0.2578, 0.0018], ["In", 0.2461, 0.9986, 0.9894], ["Ga", 0.9937, 0.7556, 0.0098], ["In", 0.2124, 0.5304, 0.0013], ["Ga", 0.4999, 0.2528, 0.0149], ["In", 0.7641, 0.9869, 0.9998], ["Ga", 0.4726, 0.7858, 0.0026], ["In", 0.7629, 0.485, 0.9956], ["O", 0.9078, 0.1532, 0.6118], ["O", 0.6856, 0.744, 0.7913], ["O", 0.4535, 0.2248, 0.6297], ["Hf", 0.4848, 0.1182, 0.528], ["O", 0.0903, 0.5955, 0.4746], ["Hf", 0.7143, 0.0218, 0.7036], ["O", 0.3219, 0.9131, 0.8853], ["O", 0.4091, 0.39, 0.4744], ["O", 0.3924, 0.8992, 0.9756], ["B", 0.4181, 0.9084, 0.7624], ["Hf", 0.8362, 0.2329, 0.747], ["O", 0.403, 0.7061, 0.6291], ["O", 0.1308, 0.0987, 0.8636], ["B", 0.4284, 0.8192, 0.6307], ["O", 0.0266, 0.4037, 0.6133], ["B", 0.8304, 0.5306, 0.7521], ["O", 0.8482, 0.0544, 0.8569], ["O", 0.1294, 0.6262, 0.6187], ["O", 0.6141, 0.4397, 0.5102], ["O", 0.8035, 0.5565, 0.5613], ["O", 0.9518, 0.3373, 0.5237], ["O", 0.986, 0.1269, 0.9196], ["O", 0.5473, 0.8438, 0.8665], ["O", 0.6481, 0.0276, 0.7709], ["O", 0.6863, 0.4969, 0.6164], ["O", 0.2754, 0.2997, 0.8992], ["O", 0.2458, 0.3991, 0.5479], ["O", 0.0449, 0.3219, 0.8746], ["O", 0.4149, 0.5711, 0.5326], ["B", 0.6291, 0.6777, 0.9515], ["Hf", 0.188, 0.8058, 0.8994], ["O", 0.6208, 0.6463, 0.5797], ["O", 0.2723, 0.512, 0.9408], ["O", 0.8275, 0.6094, 0.8693], ["O", 0.1472, 0.5908, 0.7083], ["Hf", 0.9253, 0.3694, 0.9221], ["B", 0.1797, 0.3564, 0.8], ["O", 0.0805, 0.1984, 0.5553], ["O", 0.1201, 0.1356, 0.985], ["O", 0.1269, 0.19, 0.6397], ["Hf", 0.265, 0.0116, 0.8349], ["O", 0.7087, 0.8601, 0.7108], ["O", 0.5511, 0.0748, 0.6783], ["Hf", 0.9593, 0.9631, 0.9339], ["O", 0.7928, 0.3153, 0.5771], ["O", 0.6876, 0.2257, 0.9529], ["Hf", 0.5176, 0.5596, 0.636], ["O", 0.4098, 0.9393, 0.8029], ["O", 0.3762, 0.1266, 0.8496], ["Hf", 0.7527, 0.5073, 0.6778], ["O", 0.5511, 0.7678, 0.9519], ["O", 0.8505, 0.4747, 0.4721], ["O", 0.4652, 0.8245, 0.5257], ["O", 0.5065, 0.8349, 0.7551], ["O", 0.3773, 0.538, 0.6746], ["Hf", 0.1708, 0.5577, 0.7658], ["O", 0.2684, 0.097, 0.5978], ["O", 0.8411, 0.0087, 0.5735], ["Hf", 0.4489, 0.4738, 0.7278], ["B", 0.8497, 0.9366, 0.8579], ["O", 0.5601, 0.5734, 0.7502], ["Hf", 0.8348, 0.7027, 0.8195], ["B", 0.0711, 0.6285, 0.5132], ["O", 0.4899, 0.2835, 0.9594], ["O", 0.8212, 0.8134, 0.503], ["O", 0.3549, 0.9948, 0.5253], ["B", 0.0949, 0.7807, 0.8134], ["O", 0.1519, 0.8556, 0.8404], ["O", 0.7823, 0.0169, 0.9367], ["O", 0.0405, 0.5557, 0.5441], ["O", 0.3905, 0.8967, 0.4623], ["B", 0.2643, 0.0363, 0.7411], ["O", 0.5408, 0.0477, 0.577], ["Hf", 0.7119, 0.1315, 0.8958], ["B", 0.2809, 0.6138, 0.9195], ["O", 0.5367, 0.0548, 0.9159], ["Hf", 0.9008, 0.1783, 0.5447], ["Hf", 0.5525, 0.254, 0.6843], ["O", 0.4534, 0.3053, 0.7283], ["O", 0.0883, 0.3282, 0.9491], ["O", 0.9069, 0.8657, 0.9822], ["Hf", 0.2077, 0.0943, 0.5363], ["O", 0.3273, 0.5306, 0.7636], ["O", 0.9294, 0.7732, 0.5869], ["Hf", 0.9228, 0.8816, 0.5414], ["O", 0.1981, 0.0326, 0.7767], ["O", 0.3358, 0.9028, 0.6306], ["O", 0.6981, 0.2167, 0.7109], ["B", 0.7739, 0.5918, 0.9051], ["O", 0.8126, 0.3437, 0.65], ["Hf", 0.471, 0.9003, 0.9153], ["Hf", 0.6013, 0.8913, 0.8126], ["O", 0.6916, 0.6675, 0.9163], ["O", 0.1301, 0.9263, 0.9381], ["O", 0.2087, 0.2477, 0.8038], ["Hf", 0.1519, 0.1816, 0.9244], ["Hf", 0.9822, 0.2718, 0.6492], ["O", 0.8803, 0.5805, 0.65], ["B", 0.8388, 0.0546, 0.6135], ["B", 0.7444, 0.3239, 0.6152], ["B", 0.1598, 0.8302, 0.5245], ["O", 0.8793, 0.5592, 0.7878], ["O", 0.2061, 0.8088, 0.6732], ["O", 0.2385, 0.608, 0.8805], ["O", 0.3498, 0.9585, 0.7328], ["B", 0.7093, 0.5695, 0.5852], ["O", 0.1303, 0.3811, 0.7616], ["O", 0.1647, 0.9953, 0.6489], ["O", 0.8346, 0.2583, 0.8852], ["O", 0.944, 0.0441, 0.5056], ["O", 0.7677, 0.2317, 0.5074], ["O", 0.7803, 0.0231, 0.6456], ["O", 0.157, 0.1154, 0.4754], ["B", 0.188, 0.098, 0.6292], ["O", 0.9802, 0.7796, 0.8106], ["O", 0.5733, 0.0911, 0.4754], ["O", 0.0457, 0.7179, 0.9126], ["O", 0.121, 0.9311, 0.5397], ["O", 0.5255, 0.8745, 0.6318], ["O", 0.6378, 0.6119, 0.9847], ["O", 0.8213, 0.4242, 0.7336], ["O", 0.3023, 0.7173, 0.9356], ["O", 0.4771, 0.4177, 0.5996], ["Hf", 0.1775, 0.4368, 0.8889], ["O", 0.2355, 0.1241, 0.7164], ["B", 0.675, 0.1053, 0.8015], ["O", 0.6348, 0.2837, 0.6215], ["B", 0.0449, 0.6229, 0.9346], ["O", 0.0655, 0.6309, 0.9771], ["B", 0.5195, 0.2974, 0.6021], ["O", 0.1863, 0.4471, 0.826], ["O", 0.8905, 0.3452, 0.9811], ["Hf", 0.4597, 0.0405, 0.6281], ["O", 0.3039, 0.1056, 0.9382], ["O", 0.6364, 0.0687, 0.84], ["Hf", 0.9689, 0.6177, 0.6021], ["O", 0.1588, 0.7061, 0.7925], ["O", 0.6275, 0.6424, 0.6725], ["O", 0.0333, 0.5178, 0.9156], ["O", 0.8566, 0.0776, 0.7289], ["O", 0.6061, 0.6404, 0.4735], ["O", 0.5769, 0.2666, 0.8956], ["O", 0.5123, 0.2649, 0.5583], ["Hf", 0.118, 0.2024, 0.7524], ["Hf", 0.5351, 0.6768, 0.5274], ["O", 0.3331, 0.2068, 0.516], ["O", 0.7375, 0.2005, 0.7962], ["O", 0.9955, 0.2589, 0.7102], ["O", 0.7738, 0.8739, 0.8373], ["B", 0.3755, 0.8848, 0.507], ["B", 0.2308, 0.9011, 0.6516], ["Hf", 0.6347, 0.7197, 0.7307], ["Hf", 0.7809, 0.4111, 0.5214], ["Hf", 0.4086, 0.4013, 0.5373], ["B", 0.5915, 0.2681, 0.9381], ["O", 0.8034, 0.4993, 0.9299], ["O", 0.5775, 0.4328, 0.6794], ["O", 0.9779, 0.1953, 0.7911], ["O", 0.784, 0.6159, 0.7276], ["Hf", 0.9744, 0.1752, 0.8526], ["O", 0.0751, 0.7478, 0.5223], ["Hf", 0.0853, 0.3805, 0.5579], ["O", 0.2646, 0.8095, 0.5086], ["Hf", 0.4154, 0.1873, 0.9017], ["Hf", 0.2359, 0.6462, 0.6626], ["O", 0.928, 0.8864, 0.8828]]}, "structure_after_r2scan": {"lattice_angstrom": [[11.782, 0.0, 0.0], [0.0, 11.782, 0.0], [0.0, 0.0, 32.618]], "sites_fractional": [["Ga", 0.0226, 0.045, 0.4561], ["In", 0.2763, 0.2542, 0.4555], ["Ga", 0.9806, 0.4979, 0.4456], ["In", 0.2675, 0.7582, 0.4407], ["Ga", 0.4923, 0.9871, 0.4373], ["In", 0.7087, 0.1908, 0.4496], ["Ga", 0.5393, 0.4705, 0.4606], ["In", 0.7446, 0.7288, 0.4532], ["As", 0.1157, 0.3667, 0.4114], ["As", 0.3815, 0.1292, 0.4012], ["As", 0.1036, 0.8787, 0.411], ["As", 0.3984, 0.61, 0.4086], ["As", 0.6232, 0.3585, 0.4057], ["As", 0.8871, 0.1263, 0.4069], ["As", 0.6238, 0.8626, 0.404], ["As", 0.8833, 0.6329, 0.4018], ["Ga", 0.0022, 0.2529, 0.3617], ["In", 0.2418, 0.9952, 0.3619], ["Ga", 0.0014, 0.7556, 0.3603], ["In", 0.2482, 0.4989, 0.3642], ["Ga", 0.4991, 0.2515, 0.3591], ["In", 0.7533, 0.9978, 0.3609], ["Ga", 0.4959, 0.7433, 0.3611], ["In", 0.7497, 0.4976, 0.3613], ["As", 0.1151, 0.125, 0.316], ["As", 0.385, 0.375, 0.316], ["As", 0.1151, 0.625, 0.316], ["As", 0.385, 0.875, 0.316], ["As", 0.6151, 0.125, 0.316], ["As", 0.885, 0.375, 0.316], ["As", 0.6151, 0.625, 0.316], ["As", 0.885, 0.875, 0.316], ["Ga", 0.0, 0.0, 0.2709], ["In", 0.25, 0.25, 0.2709], ["Ga", 0.0, 0.5, 0.2709], ["In", 0.25, 0.75, 0.2709], ["Ga", 0.5, 0.0, 0.2709], ["In", 0.75, 0.25, 0.2709], ["Ga", 0.5, 0.5, 0.2709], ["In", 0.75, 0.75, 0.2709], ["As", 0.1151, 0.375, 0.2258], ["As", 0.385, 0.125, 0.2258], ["As", 0.1151, 0.875, 0.2258], ["As", 0.385, 0.625, 0.2258], ["As", 0.6151, 0.375, 0.2258], ["As", 0.885, 0.125, 0.2258], ["As", 0.6151, 0.875, 0.2258], ["As", 0.885, 0.625, 0.2258], ["Ga", 0.0, 0.25, 0.1806], ["In", 0.25, 0.0, 0.1806], ["Ga", 0.0, 0.75, 0.1806], ["In", 0.25, 0.5, 0.1806], ["Ga", 0.5, 0.25, 0.1806], ["In", 0.75, 0.0, 0.1806], ["Ga", 0.5, 0.75, 0.1806], ["In", 0.75, 0.5, 0.1806], ["As", 0.1151, 0.125, 0.1355], ["As", 0.385, 0.375, 0.1355], ["As", 0.1151, 0.625, 0.1355], ["As", 0.385, 0.875, 0.1355], ["As", 0.6151, 0.125, 0.1355], ["As", 0.885, 0.375, 0.1355], ["As", 0.6151, 0.625, 0.1355], ["As", 0.885, 0.875, 0.1355], ["Ga", 0.0008, 0.9991, 0.0892], ["In", 0.2533, 0.2479, 0.0905], ["Ga", 0.9979, 0.5015, 0.092], ["In", 0.2523, 0.7483, 0.0905], ["Ga", 0.4995, 0.0034, 0.0912], ["In", 0.7553, 0.2435, 0.0899], ["Ga", 0.4985, 0.503, 0.0897], ["In", 0.7463, 0.7507, 0.0899], ["As", 0.1161, 0.3794, 0.0484], ["As", 0.3743, 0.1104, 0.0443], ["As", 0.1235, 0.8768, 0.0455], ["As", 0.3809, 0.6269, 0.041], ["As", 0.6221, 0.3789, 0.0468], ["As", 0.8908, 0.1239, 0.0432], ["As", 0.612, 0.8809, 0.045], ["As", 0.8751, 0.6143, 0.0471], ["Ga", 0.0175, 0.2555, 0.0002], ["In", 0.2406, 0.9925, 0.9887], ["Ga", 0.9907, 0.7509, 0.0104], ["In", 0.2118, 0.5273, 0.0015], ["Ga", 0.4973, 0.2476, 0.0144], ["In", 0.7629, 0.9853, 0.0], ["Ga", 0.4695, 0.7831, 0.0022], ["In", 0.7596, 0.4836, 0.9953], ["O", 0.9019, 0.1416, 0.6125], ["O", 0.6751, 0.7319, 0.7904], ["O", 0.4486, 0.2123, 0.6292], ["Hf", 0.4822, 0.1061, 0.5283], ["O", 0.0864, 0.5887, 0.4743], ["Hf", 0.7065, 0.0099, 0.7033], ["O", 0.3136, 0.9022, 0.8847], ["O", 0.4072, 0.3822, 0.4747], ["O", 0.3867, 0.8935, 0.975], ["B", 0.408, 0.8977, 0.7611], ["Hf", 0.8307, 0.2201, 0.7466], ["O", 0.3944, 0.6941, 0.629], ["O", 0.1229, 0.091, 0.8621], ["B", 0.4197, 0.807, 0.6314], ["O", 0.0216, 0.3914, 0.613], ["B", 0.8239, 0.5197, 0.7518], ["O", 0.8398, 0.0439, 0.8571], ["O", 0.1226, 0.6106, 0.6173], ["O", 0.6115, 0.4294, 0.5107], ["O", 0.8004, 0.5459, 0.5622], ["O", 0.9482, 0.3273, 0.5238], ["O", 0.981, 0.1124, 0.9193], ["O", 0.5396, 0.8372, 0.8655], ["O", 0.6399, 0.0187, 0.7706], ["O", 0.6794, 0.4859, 0.6163], ["O", 0.2662, 0.2904, 0.8982], ["O", 0.2416, 0.3885, 0.5469], ["O", 0.0327, 0.3151, 0.8737], ["O", 0.4133, 0.56, 0.5338], ["B", 0.6269, 0.6764, 0.9511], ["Hf", 0.1816, 0.7939, 0.8986], ["O", 0.6172, 0.6363, 0.5792], ["O", 0.2663, 0.5022, 0.9406], ["O", 0.8185, 0.6027, 0.8674], ["O", 0.1377, 0.5749, 0.7067], ["Hf", 0.9147, 0.3642, 0.921], ["B", 0.1709, 0.3487, 0.8005], ["O", 0.0762, 0.1886, 0.5557], ["O", 0.119, 0.1334, 0.9848], ["O", 0.1209, 0.1773, 0.6398], ["Hf", 0.2578, 0.0014, 0.8345], ["O", 0.7027, 0.8489, 0.7118], ["O", 0.543, 0.0632, 0.6786], ["Hf", 0.9516, 0.9483, 0.9321], ["O", 0.7885, 0.3041, 0.5772], ["O", 0.6757, 0.2121, 0.9548], ["Hf", 0.5101, 0.5477, 0.6357], ["O", 0.4003, 0.929, 0.8016], ["O", 0.3686, 0.1158, 0.8495], ["Hf", 0.746, 0.4951, 0.6774], ["O", 0.5477, 0.765, 0.9515], ["O", 0.8475, 0.4666, 0.4723], ["O", 0.4609, 0.8149, 0.5241], ["O", 0.4958, 0.8242, 0.7533], ["O", 0.3687, 0.524, 0.6738], ["Hf", 0.1567, 0.5456, 0.7646], ["O", 0.2636, 0.0843, 0.5986], ["O", 0.8374, 0.9972, 0.5737], ["Hf", 0.4372, 0.4607, 0.7272], ["B", 0.8398, 0.9265, 0.8565], ["O", 0.5437, 0.5663, 0.7491], ["Hf", 0.8262, 0.6962, 0.8175], ["B", 0.0664, 0.6197, 0.513], ["O", 0.4809, 0.279, 0.9592], ["O", 0.819, 0.8024, 0.5036], ["O", 0.3505, 0.9851, 0.5253], ["B", 0.0851, 0.7714, 0.8119], ["O", 0.1435, 0.843, 0.8397], ["O", 0.7757, 0.0069, 0.9363], ["O", 0.0346, 0.5457, 0.5434], ["O", 0.3849, 0.8912, 0.4615], ["B", 0.2548, 0.0258, 0.7403], ["O", 0.5338, 0.0345, 0.5777], ["Hf", 0.7018, 0.1205, 0.8962], ["B", 0.2728, 0.6048, 0.9197], ["O", 0.5295, 0.0468, 0.9155], ["Hf", 0.8978, 0.1677, 0.5447], ["Hf", 0.5465, 0.2423, 0.6842], ["O", 0.4462, 0.2921, 0.728], ["O", 0.0795, 0.32, 0.947], ["O", 0.9026, 0.8603, 0.9831], ["Hf", 0.2043, 0.0859, 0.5366], ["O", 0.3125, 0.5127, 0.7624], ["O", 0.9264, 0.7637, 0.587], ["Hf", 0.9202, 0.8719, 0.5416], ["O", 0.1903, 0.0232, 0.7764], ["O", 0.3276, 0.8901, 0.6312], ["O", 0.6914, 0.2061, 0.7114], ["B", 0.7666, 0.5874, 0.9037], ["O", 0.8071, 0.3315, 0.6501], ["Hf", 0.4638, 0.8933, 0.9145], ["Hf", 0.5922, 0.8818, 0.8112], ["O", 0.6886, 0.6666, 0.9156], ["O", 0.1236, 0.9187, 0.9367], ["O", 0.2081, 0.2418, 0.8021], ["Hf", 0.1452, 0.1705, 0.9237], ["Hf", 0.9775, 0.2604, 0.6491], ["O", 0.8731, 0.5689, 0.6495], ["B", 0.8327, 0.0433, 0.6136], ["B", 0.7399, 0.3108, 0.6152], ["B", 0.1555, 0.8213, 0.5239], ["O", 0.8761, 0.5522, 0.7865], ["O", 0.1951, 0.7935, 0.6719], ["O", 0.2254, 0.6018, 0.8813], ["O", 0.3385, 0.9464, 0.7317], ["B", 0.704, 0.5588, 0.5854], ["O", 0.1128, 0.3723, 0.7633], ["O", 0.1548, 0.9812, 0.6482], ["O", 0.8253, 0.2467, 0.8866], ["O", 0.9401, 0.0352, 0.5053], ["O", 0.7655, 0.2227, 0.5071], ["O", 0.7717, 0.012, 0.6452], ["O", 0.1543, 0.1101, 0.476], ["B", 0.1807, 0.0845, 0.6293], ["O", 0.9705, 0.7753, 0.8084], ["O", 0.5715, 0.0821, 0.4759], ["O", 0.0351, 0.7142, 0.9149], ["O", 0.1174, 0.9225, 0.539], ["O", 0.5172, 0.8619, 0.6334], ["O", 0.6372, 0.612, 0.9845], ["O", 0.8164, 0.4132, 0.7336], ["O", 0.2967, 0.7076, 0.936], ["O", 0.4718, 0.4047, 0.5997], ["Hf", 0.1666, 0.4272, 0.8895], ["O", 0.2269, 0.1139, 0.7157], ["B", 0.6682, 0.0954, 0.8015], ["O", 0.6301, 0.2725, 0.6217], ["B", 0.0372, 0.6171, 0.936], ["O", 0.0623, 0.6244, 0.9782], ["B", 0.5156, 0.285, 0.6019], ["O", 0.1769, 0.4377, 0.8271], ["O", 0.8847, 0.3428, 0.9803], ["Hf", 0.4517, 0.0282, 0.6284], ["O", 0.2986, 0.0968, 0.9368], ["O", 0.6276, 0.0597, 0.8397], ["Hf", 0.9607, 0.6068, 0.6013], ["O", 0.1467, 0.6948, 0.7909], ["O", 0.6195, 0.6314, 0.6717], ["O", 0.0242, 0.513, 0.9166], ["O", 0.8493, 0.065, 0.7286], ["O", 0.6012, 0.6301, 0.4735], ["O", 0.5712, 0.2577, 0.896], ["O", 0.5108, 0.2527, 0.5581], ["Hf", 0.1113, 0.193, 0.7529], ["Hf", 0.5307, 0.6679, 0.5274], ["O", 0.3317, 0.1973, 0.5169], ["O", 0.7342, 0.1886, 0.7965], ["O", 0.9889, 0.247, 0.71], ["O", 0.7646, 0.8668, 0.8343], ["B", 0.3706, 0.8765, 0.5062], ["B", 0.221, 0.8869, 0.651], ["Hf", 0.624, 0.7084, 0.7297], ["Hf", 0.7781, 0.4011, 0.5213], ["Hf", 0.4053, 0.3899, 0.5375], ["B", 0.5827, 0.2588, 0.9386], ["O", 0.793, 0.4938, 0.9282], ["O", 0.5701, 0.4217, 0.6796], ["O", 0.9725, 0.181, 0.7911], ["O", 0.7711, 0.6025, 0.7278], ["Hf", 0.9647, 0.1655, 0.8529], ["O", 0.0715, 0.7384, 0.5227], ["Hf", 0.0813, 0.3713, 0.5578], ["O", 0.2602, 0.8006, 0.5077], ["Hf", 0.4075, 0.1816, 0.9007], ["Hf", 0.2275, 0.6314, 0.6614], ["O", 0.9143, 0.8716, 0.8813]]}, "definitions": "The barrier for holes is the channel's valence edge less the insulator's, and that for electrons is the insulator's conduction edge less the channel's. By our own rule, the glass's valence edge passes over one filled level for every 20 anions, which in oxides usually puts it 0.2 to 0.7 eV under the highest, and with nitrogen can put it further. Its conduction edge passes over up to as many empty levels that are spread over fewer than ten atoms.", "run_times": ["r²SCAN and HSE06 on the channel's crystal in our DFT code (8 atoms): 279 s on 16 vCPUs (AMD EPYC).", "melt, quench and vibrations of the glass with PET-MAD, 6 runs (112 atoms): 1,293 to 2,456 s each on 4 vCPUs (AMD EPYC, Intel Xeon).", "r²SCAN relaxation of the glass in our DFT code, 6 runs (112 atoms): 254 to 1,064 s each on 16 vCPUs (AMD EPYC, Intel Xeon).", "levels of the glass in our DFT code, once with HSE06 and twice with dielectric-dependent PBE0, 6 runs (112 atoms): 406 to 943 s each on 16 vCPUs (AMD EPYC, Intel Xeon).", "melt and quench of the insulator on the channel with PET-MAD, 10 runs (254 atoms): 772 to 2,108 s each on 16 vCPUs (AMD EPYC, Intel Xeon).", "r²SCAN relaxation of the stack in our DFT code, 10 runs (254 atoms): 382 to 795 s each on 16 vCPUs (Intel Xeon)."]}